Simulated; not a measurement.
{"formula": "CoH10As4O16", "space_group": "P-1", "property": "altermagnetism and spin splitting", "method": {"name": "r²SCAN+U+rVV10 (U = 2.3 eV on Co)", "program": "dft", "known_error": "Its classing of a given order agreed with a second analysis for all 137 antiferromagnets in our tests, so it is as sure as the calculated order and structure."}, "notes": ["The remaining notes are on the crystal's structure and ground state.", "In our tests on oxides, the gap in r²SCAN with a U missed measured ones by 0.5 eV on average, and was about as often too wide as too narrow.", "r²SCAN+U+rVV10 can choose the wrong magnetic order, or give one to a crystal that really has none."], "structure": {"cell": {"a": 5.445, "b": 7.295, "c": 8.205, "alpha": 99.9, "beta": 98.53, "gamma": 92.49}, "sites": [["Co", "1a", 0, 0, 0], ["H", "2i", 0.0085, 0.3627, 0.2401], ["H", "2i", 0.2164, 0.1377, 0.5627], ["H", "2i", 0.3509, 0.3249, 0.9562], ["H", "2i", 0.3832, 0.9036, 0.2648], ["H", "2i", 0.4144, 0.4188, 0.3588], ["As", "2i", 0.0407, 0.3251, 0.7453], ["As", "2i", 0.4221, 0.8313, 0.777], ["O", "2i", 0.0924, 0.2299, 0.5476], ["O", "2i", 0.135, 0.817, 0.823], ["O", "2i", 0.1203, 0.4858, 0.2807], ["O", "2i", 0.1197, 0.8261, 0.1744], ["O", "2i", 0.3155, 0.4082, 0.8705], ["O", "2i", 0.3458, 0.1622, 0.0646], ["O", "2i", 0.4322, 0.6456, 0.6182], ["O", "2i", 0.4494, 0.0266, 0.6868]], "relaxed_in": "r²SCAN+U+rVV10 (U = 2.3 eV on Co)", "starting_structure": "a calculated one from the Open Quantum Materials Database"}, "values": {"is_altermagnet": false, "largest_spin_moment_within_a_sphere_μB": 2.62}, "ground_state": {"method": "r²SCAN+U+rVV10", "program": "dft", "energy_above_hull_meV_per_atom": 16, "magnetic_order": "antiferromagnetic"}, "notes_on_the_results": {"notes": ["In the calculated order, spins are opposed in all of the Co–Co pairs at 5.44 Å and in all at 7.30 Å. The real crystal's pattern can be another.", "It isn't an altermagnet, since a translation takes one spin's atoms to the other's, which makes the two spins' bands the same at every k-point. None of the orders that were searched is one."]}}